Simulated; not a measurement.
{"formula": "AuCrS2", "space_group": "R-3m", "property": "band gap", "method": {"name": "HSE06, without phonons or spin–orbit coupling, but for the values that name the coupling", "program": "dft", "known_error": "In our tests on 44 magnetic insulators of 3d metals, HSE06 missed the measured gap, mostly an edge of absorption, by 0.7 eV on average, and was usually too wide."}, "notes": ["Whether the gap is direct is judged in the zone of the magnetic cell, which is twice as large as the crystal's primitive cell and folds its bands.", "HSE06 can open a false gap in a magnetic chalcogenide, pnictide or intermetallic compound of V, Cr, Fe, Co or Ni that is really a metal, or make a real gap far too wide: in one of our tests three times the measured one.", "That is with the moments along c, and is only an estimate, since a magnet's band edges may be other states in the two methods.", "The remaining notes are on the crystal's structure and ground state.", "r²SCAN can choose the wrong magnetic order, or give one to a crystal that really has none."], "values": {"band_gap_eV": 1.86, "gap_type": "indirect", "least_direct_gap_eV": 2.64, "band_gap_with_spin_orbit_eV": 1.73}, "structure": {"cell": {"a": 3.539, "c": 21.336}, "sites": [["Au", "3a", 0, 0, 0], ["Cr", "3b", 0, 0, 0.5], ["S", "6c", 0, 0, 0.1077]], "relaxed_in": "r²SCAN", "starting_structure": "a measured one from the Crystallography Open Database"}, "ground_state": {"method": "r²SCAN", "program": "dft", "energy_above_hull_meV_per_atom": 0, "band_gap_eV": 1.18, "band_gap_with_spin_orbit_eV": 1.05, "magnetic_order": "antiferromagnetic"}, "notes_on_the_results": {"notes": ["The gap with spin–orbit coupling is HSE06's, less the 0.13 eV that the coupling takes from the gap in r²SCAN on this structure."]}, "run_times": {"this_property": ["HSE06 single point with band energies (8 atoms, 49 k-points, bands at 3 k-points, spin-polarised): 59 s on 16 vCPUs (Intel Xeon)."]}}